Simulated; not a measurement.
{"formula": "Pb3O2(SO4)", "space_group": "Cmcm", "property": "band gap", "method": {"name": "HSE06, without phonons or spin–orbit coupling, but for the values that name the coupling", "program": "dft", "known_error": "In our tests on 56 compounds of Tl, Pb or Bi, HSE06 without spin–orbit coupling missed the measured gap by 0.5 eV on average, and was usually too wide."}, "notes": ["HSE06's band edges were sought on its k-mesh, at points where the ground state's bands lie at or near their edges, and where its own levels pointed to a narrower gap. So a place that symmetry doesn't fix is usually taken from those bands, and is only rough.", "The change that spin–orbit coupling makes to the gap is from HSE06 made self-consistent with it.", "In our tests on 16 gaps under 4 eV, HSE06 with the coupling was 0.2 eV narrower than measured on average, and it can be 1 eV narrower in an ionic crystal.", "Coordinates of k are in the reciprocal axes of the conventional cell."], "caution": "The crystal's structure or ground state is in some doubt; see the notes after the results.", "structure": {"cell": {"a": 10.247, "b": 11.634, "c": 5.872}, "sites": [["Pb", "4c", 0, 0.1067, 0.25], ["Pb", "8g", 0.2439, 0.3949, 0.25], ["S", "4c", 0, 0.6363, 0.25], ["O", "8e", 0.1418, 0, 0], ["O", "8f", 0, 0.2922, 0.5434], ["O", "8g", 0.1197, 0.5635, 0.25]], "relaxed_in": "r²SCAN+rVV10", "starting_structure": "a calculated one from the Materials Project"}, "values": {"band_gap_eV": 3.84, "gap_type": "indirect", "valence_top_at": "near k = (0, 0, 0.33)", "conduction_bottom_at": "zone-boundary point k = (0, 1, 0)", "least_direct_gap_eV": 3.91, "least_direct_gap_at": "zone-boundary point k = (0, 1, 0)", "band_gap_with_spin_orbit_eV": 3.67, "least_direct_gap_with_spin_orbit_eV": 3.72}, "ground_state": {"method": "r²SCAN+rVV10", "program": "dft", "energy_above_hull_meV_per_atom": 49, "band_gap_eV": 3.08, "band_gap_with_spin_orbit_eV": 2.93, "magnetic_order": "none"}, "notes_on_the_results": {"notes": ["The remaining notes are on the crystal's structure and ground state.", "Another structure of this formula, a measured one (COD 8103588) in space group P2_1/m, lies 44 meV per atom below the crystal."]}, "run_times": {"this_property": ["HSE06 single point with band energies, 2 runs (20 atoms): 20 s (16 k-points, bands at 1 k-point) and 21 s (3×3×3 k-mesh, bands at 3 k-points) on 16 vCPUs (AMD EPYC).", "HSE06+SOC single point with band energies (20 atoms, 3×3×3 k-mesh, bands at 3 k-points): 97 s on 32 vCPUs (AMD EPYC).", "Together these used 63 vCPU-minutes."]}}